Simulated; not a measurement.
{"formula": "Hf3N4", "space_group": "C2/m", "property": "point defect", "of": {"defect": "Si on N's site", "site": ["N", "4i", 0.1547, 0, 0.3401]}, "method": {"name": "DD-RSH-CAM supercell at one k-point, with the atoms held where r²SCAN left them after a search in PBEsol, and corrected for its size", "program": "VASP 6.6.1, with our DFT code for the band gap and the permittivities, and pydefect 0.10.1 for the correction", "known_error": "Four deep acceptors' levels were 0.4 to 1.2 eV deeper than measured."}, "notes": ["VASP then ran DD-RSH-CAM on four of the defect's structures and on the perfect cell, with the atoms held. Those are the states that were stable in r²SCAN or might become so, and the hybrid hasn't tested any other charge. The valence-band top is the perfect cell's highest level, moved by r²SCAN's step from its k-point to the true top, and the gap of 2.0 eV is DD-RSH-CAM's by our DFT code. These values leave out spin–orbit coupling, which hardly changes the ground state's gap. DD-RSH-CAM's share of exact exchange falls from 100% at short range to 12% at long range, which is the inverse of the crystal's electronic permittivity, and is half way between at 0.3 Å. Where a band edge is made of d levels whose shell isn't full, DD-RSH-CAM's gap can be far too wide: by 1 to 3 eV in the monoxides from MnO to NiO (Liu et al., 2020, J. Phys.: Condens. Matter 32, 015502). In our tests it is 0.7 eV too wide in TiO₂, whose shell is empty, and in LiCoO₂, whose cobalt has no moment, it is 6.5 eV where HSE06 gives 4.2.", "The remaining notes are on the crystal's structure and ground state.", "The gap in r²SCAN is typically 20 to 30% too narrow, by our tests."], "caution": "Some of these results are doubtful; see the notes after them.", "structure": {"cell": {"a": 10.579, "b": 3.201, "c": 5.631, "beta": 105.48}, "sites": [["Hf", "2a", 0, 0, 0], ["Hf", "4i", 0.2272, 0, 0.7262], ["N", "4i", 0.1547, 0, 0.3401], ["N", "4i", 0.3799, 0, 0.1098]], "relaxed_in": "r²SCAN", "starting_structure": "a calculated one from the Open Quantum Materials Database"}, "values": {"stable_charges": null, "transition_levels": null}, "ground_state": {"method": "r²SCAN", "program": "our DFT code", "energy_above_hull_meV_per_atom": 0, "magnetic_order": "none"}, "notes_on_the_results": {"notes": ["Charges from +3 to −1 were calculated, in a supercell of 63 atoms whose images lie 9.6 Å apart. There, at one mean-value k-point, away from Γ, VASP relaxed 14 defect structures with PBEsol, and then, with r²SCAN, the best at each charge that the defect held. A relaxation stops, often at its first step in the second functional, once it is predicted to gain under 4 meV more in the first or 8 meV in the second, and that gain is counted. One that runs out of steps may have up to 50 meV left. The size correction (after Kumagai and Oba) uses a static permittivity of 31 to 64 by axis. Of two sites it is on the one that is lowest at a charge of −1, by 0.21 eV in PBEsol. Its other charges were started only there, and on another site its levels may differ.", "Its levels in DD-RSH-CAM aren't settled, since at a charge of +1 a carrier has a wide orbital, which in so small a cell gains up to 0.2 eV too much by exchange with itself.", "Counting from the valence-band top, the study from r²SCAN's energies, in HSE06's gap of 1.9 eV, has (+3/+2) at 1.79 eV; (+2/+1) at 1.79 eV; (+1/0) shallow, under 0.01 eV from the conduction-band bottom by a hydrogen-like model. That puts (+3/+2) 0.10 eV and (+2/+1) 0.10 eV below HSE06's conduction-band bottom.", "These further numbers aren't settled. By DD-RSH-CAM's own states, at +3, +2, +1 and 0, (+3/+1) lies 0.28 eV below the conduction-band bottom. The energy of so spread an electron depends on the cell. At its one k-point, the perfect crystal's lowest empty level lies 0.38 eV above the conduction-band bottom, and the electron gains up to 0.23 eV by exchange with itself."]}, "run_times": {"this_property": ["Our DFT code, r²SCAN DFPT permittivity and Born charges with their ground state (7 atoms, 240 k-points, further k-points of its own for the field's response): 51 s on 16 vCPUs (AMD EPYC).", "Our DFT code, RPA@r²SCAN dielectric matrix at one q-point with its ground state (7 atoms, 9 k-points, 825 empty bands, 150 eV screening cutoff): 14 s on 4 vCPUs (Intel Xeon).", "Our DFT code, DD-RSH-CAM single point (7 atoms, 196 k-points): 84 s on 16 vCPUs (Intel Xeon).", "Our DFT code, DD-RSH-CAM's screened stand-in single point with band energies (7 atoms, 196 k-points, bands at 4 k-points): 80 s on 16 vCPUs (Intel Xeon).", "Our DFT code, r²SCAN single point (7 atoms, 108 k-points): 7 s on 4 vCPUs (Intel Xeon).", "Our DFT code, HSE06 single point with band energies (7 atoms, 196 k-points, bands at 4 k-points): 2.3 min on 16 vCPUs (Intel Xeon).", "Our DFT code, r²SCAN single point with band energies (7 atoms, 225 k-points, bands at 4 k-points): 10 s on 4 vCPUs (Intel Xeon).", "Our DFT code, r²SCAN DFPT Γ-point phonons, permittivity and Born charges with their ground state (7 atoms, 240 k-points, further k-points of its own for the field's response): 59 s on 16 vCPUs (AMD EPYC).", "pydefect, finite-size charge corrections, 18 runs: 2 to 5 s each on 4 vCPUs, summing to 50 s.", "Its runs, timed or not, include those on the perfect crystal, and the semilocal search for the defect's structures."]}}